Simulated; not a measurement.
{"material": "amorphous P₂Zr₂O₉ on Si", "family": "amorphous insulators on silicon, germanium and other cubic channels", "design": {"channel": "Si", "host": "P", "guest": "Zr", "share": 0.5, "nitrogen": 0}, "what": "one cell of amorphous P₂Zr₂O₉", "formula": "Zr16O72P16", "method": "Quenched from the melt with the learned potential PET-MAD, which also gave the vibrations, and relaxed with its cell in r²SCAN (our DFT code). The gap with vibrations is from one snapshot, so its difference from the gap at rest is noisy. A gap is at Γ. It passes over one filled level for every 20 anions, and up to as many empty ones that are spread over fewer than ten atoms. The optical permittivity is from r²SCAN in VASP.", "check_against_measurements": {"summary": "This method failed its check, against internal photoemission from one group on 12 channels and photoemission from seven groups on silicon. Between channels, a change in the insulator's conduction edge over the channel's valence edge was 0.68 eV off (root mean square), where 0.5 was allowed and predicting no change gives 0.70. A change of insulator was 0.69 eV off for electrons, against 0.64, and 0.87 for holes, against 0.92. Without silica, both were about twice as far off as predicting no change. Against internal photoemission, the conduction edges of insulators other than silica lay 0.5 eV too low on silicon, on average, and 0.5 eV too high on germanium. Barriers for holes were 0.7 eV too high on average, and Al₂O₃'s and HfO₂'s on silicon 0.9 to 2.3 eV too high. Nine of the alloy channels weren't compared, SiGe among them. The channel's gap, which the barrier for electrons subtracts, is unchecked, as are the density, the permittivity and the bonds.", "properties": {}}, "caveats": ["By our own rule, a cell is partly crystallised if its cations' strongest Bragg peak is over half a perfect crystal's. Glassy ones have 0.15 to 0.4 of it, and some lie between.", "The hybrid's gaps of these glasses can miss those of real films by about 2 eV either way. Silica's is 9.9 eV against a measured 8.9 (Afanas'ev and Stesmans, 2000)."], "quench_ps": 13.8, "partly_crystallised": false, "density_g_cm3": 3.052, "optical_permittivity_zz": 2.623, "gap_ev": {"r2scan": 4.511, "hse06": 5.909, "dielectric_dependent_pbe0": 7.624, "dielectric_dependent_pbe0_with_vibrations": 7.793}, "cations": {"P": {"anions_around": 4.0, "median_bond_angstrom": 1.533}, "Zr": {"anions_around": 5.812, "median_bond_angstrom": 2.085}}, "largest_force_left_ev_angstrom": 0.053, "structure_from_learned_potential": {"lattice_angstrom": [[11.967, 0.0, 0.0], [0.0, 11.967, 0.0], [0.0, 0.0, 11.967]], "sites_fractional": [["O", 0.9125, 0.9018, 0.5828], ["O", 0.2216, 0.5303, 0.0036], ["Zr", 0.7142, 0.0694, 0.3648], ["O", 0.711, 0.1661, 0.0556], ["P", 0.2586, 0.6199, 0.0845], ["O", 0.1654, 0.7019, 0.1177], ["O", 0.875, 0.0239, 0.4216], ["O", 0.0504, 0.6682, 0.3447], ["O", 0.4524, 0.934, 0.6154], ["O", 0.644, 0.8919, 0.7416], ["O", 0.2309, 0.5694, 0.7932], ["O", 0.0197, 0.2538, 0.1807], ["Zr", 0.5257, 0.9895, 0.7606], ["O", 0.7011, 0.582, 0.1651], ["O", 0.5543, 0.1426, 0.6922], ["Zr", 0.218, 0.0134, 0.3888], ["P", 0.4524, 0.1917, 0.3823], ["O", 0.8696, 0.6897, 0.2309], ["Zr", 0.3677, 0.4013, 0.2121], ["O", 0.6472, 0.9325, 0.4671], ["Zr", 0.5454, 0.4382, 0.7431], ["O", 0.2235, 0.9355, 0.2444], ["P", 0.1999, 0.0442, 0.7024], ["P", 0.9639, 0.0226, 0.9694], ["O", 0.5413, 0.7034, 0.1746], ["Zr", 0.5081, 0.7412, 0.9998], ["O", 0.3466, 0.6979, 0.0317], ["O", 0.9037, 0.8169, 0.3937], ["O", 0.9267, 0.4451, 0.8252], ["O", 0.1145, 0.333, 0.9614], ["O", 0.4329, 0.8718, 0.8783], ["O", 0.8261, 0.7911, 0.7994], ["O", 0.3255, 0.7712, 0.5919], ["P", 0.6011, 0.1212, 0.0113], ["O", 0.3461, 0.9024, 0.4336], ["O", 0.2202, 0.3138, 0.2164], ["Zr", 0.9579, 0.8673, 0.7372], ["P", 0.2496, 0.472, 0.6999], ["O", 0.1914, 0.1559, 0.759], ["O", 0.5577, 0.23, 0.9392], ["O", 0.7906, 0.1933, 0.284], ["P", 0.5823, 0.2097, 0.586], ["P", 0.6347, 0.8073, 0.4636], ["O", 0.8457, 0.392, 0.117], ["P", 0.1382, 0.2137, 0.202], ["O", 0.8812, 0.9783, 0.878], ["O", 0.504, 0.7773, 0.4863], ["P", 0.3043, 0.8909, 0.8705], ["O", 0.2308, 0.0452, 0.5816], ["O", 0.4703, 0.2015, 0.5141], ["O", 0.002, 0.561, 0.0097], ["O", 0.6288, 0.7374, 0.884], ["Zr", 0.6879, 0.7082, 0.7235], ["Zr", 0.2029, 0.6958, 0.6795], ["O", 0.0676, 0.9407, 0.4458], ["O", 0.6794, 0.1643, 0.5219], ["O", 0.7201, 0.9523, 0.2471], ["O", 0.5185, 0.4914, 0.2227], ["O", 0.6944, 0.7482, 0.5598], ["Zr", 0.8604, 0.5504, 0.0911], ["O", 0.2563, 0.9305, 0.9794], ["O", 0.6644, 0.7528, 0.355], ["O", 0.5906, 0.3332, 0.6166], ["Zr", 0.8516, 0.2271, 0.1425], ["P", 0.4049, 0.8513, 0.5315], ["O", 0.3512, 0.2171, 0.9163], ["O", 0.5549, 0.1392, 0.3324], ["O", 0.7865, 0.5536, 0.9388], ["O", 0.4596, 0.3969, 0.8854], ["O", 0.4303, 0.3113, 0.3412], ["Zr", 0.7322, 0.8745, 0.9281], ["O", 0.0482, 0.7359, 0.7012], ["P", 0.9423, 0.9249, 0.4588], ["P", 0.8084, 0.4948, 0.8255], ["O", 0.0124, 0.8402, 0.2195], ["P", 0.5747, 0.5783, 0.1501], ["O", 0.8007, 0.5816, 0.7301], ["P", 0.4447, 0.2931, 0.9553], ["O", 0.2148, 0.544, 0.5973], ["O", 0.6259, 0.0363, 0.9114], ["O", 0.3066, 0.9889, 0.7775], ["Zr", 0.1797, 0.1933, 0.9317], ["O", 0.1023, 0.967, 0.7302], ["O", 0.3037, 0.5581, 0.1887], ["Zr", 0.1457, 0.8683, 0.1214], ["O", 0.3483, 0.1231, 0.3703], ["O", 0.8098, 0.805, 0.0507], ["O", 0.709, 0.4142, 0.8066], ["O", 0.5631, 0.5932, 0.7161], ["O", 0.5414, 0.5696, 0.0261], ["O", 0.6072, 0.8619, 0.0569], ["O", 0.1662, 0.3874, 0.7419], ["P", 0.9686, 0.7443, 0.2953], ["O", 0.4244, 0.3265, 0.077], ["O", 0.2462, 0.7912, 0.8205], ["Zr", 0.0887, 0.4791, 0.8976], ["O", 0.371, 0.4372, 0.6882], ["O", 0.0361, 0.9211, 0.9994], ["O", 0.1374, 0.1419, 0.3079], ["O", 0.5117, 0.085, 0.0865], ["O", 0.9072, 0.0715, 0.0706], ["O", 0.1797, 0.1452, 0.0993], ["Zr", 0.7088, 0.802, 0.1899], ["O", 0.0345, 0.1109, 0.9109]]}, "structure_after_r2scan": {"lattice_angstrom": [[12.075, -0.158, -0.0], [-0.158, 12.026, 0.06], [-0.0, 0.06, 11.646]], "sites_fractional": [["O", 0.9062, 0.924, 0.5849], ["O", 0.2117, 0.5139, 0.0307], ["Zr", 0.6974, 0.0716, 0.3208], ["O", 0.7079, 0.2215, 0.0122], ["P", 0.2636, 0.6114, 0.0961], ["O", 0.1813, 0.6975, 0.135], ["O", 0.8529, 0.0335, 0.4107], ["O", 0.0307, 0.6726, 0.3881], ["O", 0.4472, 0.9185, 0.6361], ["O", 0.6581, 0.8995, 0.7502], ["O", 0.223, 0.5729, 0.8081], ["O", 0.0165, 0.2632, 0.1827], ["Zr", 0.5395, 0.9891, 0.7693], ["O", 0.6998, 0.5825, 0.1594], ["O", 0.578, 0.1341, 0.6894], ["Zr", 0.2111, 0.0182, 0.39], ["P", 0.4421, 0.1941, 0.3889], ["O", 0.8646, 0.6862, 0.2479], ["Zr", 0.3676, 0.3967, 0.2206], ["O", 0.6243, 0.9397, 0.4412], ["Zr", 0.5631, 0.4248, 0.7503], ["O", 0.2289, 0.9311, 0.2492], ["P", 0.1957, 0.0384, 0.7066], ["P", 0.9647, 0.0358, 0.971], ["O", 0.5338, 0.6866, 0.1699], ["Zr", 0.5067, 0.7337, 0.9945], ["O", 0.3472, 0.676, 0.019], ["O", 0.8912, 0.8276, 0.4], ["O", 0.9385, 0.4673, 0.8074], ["O", 0.0628, 0.3405, 0.9639], ["O", 0.433, 0.8774, 0.8838], ["O", 0.8282, 0.782, 0.7963], ["O", 0.3056, 0.7734, 0.5684], ["P", 0.6319, 0.1199, 0.0219], ["O", 0.3583, 0.9292, 0.4362], ["O", 0.2168, 0.3189, 0.2259], ["Zr", 0.9583, 0.8633, 0.7317], ["P", 0.2605, 0.4696, 0.7311], ["O", 0.185, 0.1575, 0.7405], ["O", 0.5067, 0.1517, 0.9785], ["O", 0.7794, 0.2031, 0.2551], ["P", 0.5894, 0.2043, 0.5778], ["P", 0.6181, 0.8158, 0.4573], ["O", 0.8571, 0.4226, 0.102], ["P", 0.1343, 0.2223, 0.193], ["O", 0.8951, 0.961, 0.8853], ["O", 0.4914, 0.7797, 0.4866], ["P", 0.3048, 0.8849, 0.8673], ["O", 0.2251, 0.0243, 0.583], ["O", 0.4685, 0.1879, 0.5226], ["O", 0.0043, 0.602, 0.0008], ["O", 0.6239, 0.7363, 0.8746], ["Zr", 0.6902, 0.7041, 0.7163], ["Zr", 0.199, 0.6867, 0.6688], ["O", 0.05, 0.9634, 0.4352], ["O", 0.6766, 0.1702, 0.4967], ["O", 0.7429, 0.9304, 0.2413], ["O", 0.5259, 0.4734, 0.2101], ["O", 0.6833, 0.7725, 0.56], ["Zr", 0.8586, 0.5843, 0.0754], ["O", 0.2488, 0.8976, 0.9809], ["O", 0.646, 0.7455, 0.356], ["O", 0.5911, 0.327, 0.6133], ["Zr", 0.8552, 0.2584, 0.1216], ["P", 0.3979, 0.8574, 0.5323], ["O", 0.3361, 0.2341, 0.9064], ["O", 0.5312, 0.1376, 0.3244], ["O", 0.79, 0.5672, 0.914], ["O", 0.5165, 0.3446, 0.9006], ["O", 0.4334, 0.3188, 0.3578], ["Zr", 0.7393, 0.8639, 0.9288], ["O", 0.0502, 0.7354, 0.6892], ["P", 0.9261, 0.9441, 0.4537], ["P", 0.8186, 0.5047, 0.8031], ["O", 0.0172, 0.824, 0.2326], ["P", 0.5754, 0.5675, 0.1396], ["O", 0.805, 0.5841, 0.6994], ["P", 0.4424, 0.2646, 0.9676], ["O", 0.2266, 0.5212, 0.6144], ["O", 0.6516, 0.0317, 0.9252], ["O", 0.2985, 0.9963, 0.7911], ["Zr", 0.1614, 0.229, 0.9058], ["O", 0.1004, 0.9611, 0.7452], ["O", 0.3195, 0.5576, 0.2018], ["Zr", 0.1448, 0.8624, 0.1304], ["O", 0.3277, 0.1432, 0.378], ["O", 0.8089, 0.7664, 0.0447], ["O", 0.7298, 0.411, 0.7906], ["O", 0.5759, 0.5797, 0.7143], ["O", 0.5464, 0.5629, 0.0108], ["O", 0.6144, 0.8483, 0.0563], ["O", 0.184, 0.3782, 0.7825], ["P", 0.9595, 0.7433, 0.3186], ["O", 0.4184, 0.3066, 0.088], ["O", 0.2606, 0.7886, 0.7977], ["Zr", 0.0809, 0.4925, 0.9105], ["O", 0.3815, 0.4434, 0.7366], ["O", 0.0374, 0.9563, 0.0374], ["O", 0.1337, 0.1325, 0.2867], ["O", 0.6221, 0.0715, 0.1392], ["O", 0.8878, 0.0979, 0.0482], ["O", 0.1763, 0.1769, 0.0774], ["Zr", 0.7093, 0.7832, 0.1953], ["O", 0.034, 0.1159, 0.8972]]}, "run_times": ["r²SCAN and HSE06 on the channel's crystal in our DFT code (8 atoms): 26 s on 16 vCPUs (Intel Xeon).", "melt, quench and vibrations of the glass with PET-MAD, 6 runs (104 atoms): 822 to 900 s each on 4 vCPUs (Intel Xeon).", "r²SCAN relaxation of the glass in our DFT code, 6 runs (104 atoms): 122 to 902 s each on 16 vCPUs (AMD EPYC, Intel Xeon).", "levels of the glass in our DFT code, once with HSE06 and twice with dielectric-dependent PBE0, 6 runs (104 atoms): 188 to 591 s each on 16 vCPUs (AMD EPYC, Intel Xeon).", "melt and quench of the insulator on the channel with PET-MAD, 10 runs (221 atoms): 608 to 1,240 s each on 16 vCPUs (AMD EPYC, Intel Xeon).", "r²SCAN relaxation of the stack in our DFT code, 10 runs (221 atoms): 130 to 341 s each on 16 vCPUs (AMD EPYC, Intel Xeon)."]}